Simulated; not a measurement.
{"formula": "Ti8Co2PdSb4", "space_group": "I-42m", "property": "orbital make-up of the electronic states", "method": {"name": "r²SCAN, with Löwdin's projections of the states", "program": "our DFT code", "known_error": "In our tests on 61 crystals, our DFT code and VASP agreed within 0.05 eV on a centre and 1 point on a share nine times in ten, but another choice of orbitals often changes a share by 10 to 60% of itself, and typically moves a centre by 0.1 eV, or by 0.3 for an early metal's d and 0.7 for a metal's p."}, "notes": ["Our DFT code projects the states on free atoms' orbitals, made orthogonal by Löwdin's method, and our own script averages over energy, so counts and shares are approximate.", "A shell's centre is the mean energy of the middle 80% of its filled states, over all its element's atoms, and its marks are the means around their 10% and 90% points. Its count includes its share of the bonds, so a formally empty shell has one too.", "Energies are from the Fermi level, and states are counted down to −12 eV, or −17 for Ti 3d, Sb 5s and Sb 5p. A shell may have gaps between its marks, so its centre is a mean and needn't be a level. Weight in a distant band can pull a mark far out, and the centre too.", "Densities of states are of both spins, and are converged to about 5%, except beside narrow peaks and in dips. Those at the Fermi level are averaged over about 0.1 eV, so beside a steep edge they take in its tail.", "The rest of the states lies in shells that aren't named, such as most elements' outer s, or in no orbital, as between the atoms. Most metals' empty p shells aren't projected on, so their neighbours' counts and shares take in part of that weight.", "These states are calculated without spin–orbit coupling, which would split Sb 5p.", "The remaining notes are on the crystal's structure and ground state.", "r²SCAN puts the magnetic metals Cr, Fe and Co too low in energy beside many of their compounds, so one that has been made can seem unstable, most of all where that element is among its competing phases."], "caution": "The crystal's structure or ground state is in some doubt; see the notes after the results.", "structure": {"cell": {"a": 10.351, "c": 4.93}, "sites": [["Ti", "16j", 0.0774, 0.301, 0.2453], ["Co", "4c", 0, 0.5, 0], ["Pd", "2a", 0, 0, 0], ["Sb", "8i", 0.1519, 0.1519, 0.7202]], "relaxed_in": "r²SCAN", "starting_structure": "a calculated one, made by putting other elements into a structure from the Materials Project or the Crystallography Open Database and relaxing it with the learned potential PET-OMat"}, "values": {"filled_shells": {"Ti 3d": {"electrons_per_atom": 3.0, "centre_eV": -1.79, "lower_mark_eV": -4.2, "upper_mark_eV": -0.3}, "Co 3d": {"electrons_per_atom": 7.8, "centre_eV": -2.33, "lower_mark_eV": -3.3, "upper_mark_eV": -1.0}, "Pd 4d": {"electrons_per_atom": 9.4, "centre_eV": -3.47, "lower_mark_eV": -5.0, "upper_mark_eV": -1.7}, "Sb 5s": {"electrons_per_atom": 1.6, "centre_eV": -10.3, "lower_mark_eV": -11.2, "upper_mark_eV": -6.7}, "Sb 5p": {"electrons_per_atom": 3.8, "centre_eV": -3.64, "lower_mark_eV": -5.5, "upper_mark_eV": -1.2}}, "states_at_the_fermi_level_per_eV_per_atom": 0.53, "mean_states_per_eV_per_atom_in_ranges_from_the_fermi_level": {"−1.5 to 0 eV": 0.85, "−0.3 to 0 eV": 0.55, "0 to 0.3 eV": 0.9, "0 to 1.5 eV": 1.01}, "shares_at_the_fermi_level_percent": {"Ti 3d": 76, "Co 3d": 13, "Sb 5p": 4, "Pd 4d": 1, "the rest": 6}, "states_at_the_fermi_level_per_eV_per_atom_of_its_element": {"Ti 3d": 0.76, "Co 3d": 0.53, "Pd 4d": 0.078, "Sb 5s": 0.004, "Sb 5p": 0.072}}, "ground_state": {"method": "r²SCAN", "program": "our DFT code", "energy_above_hull_meV_per_atom": 55, "magnetic_order": "antiferromagnetic"}, "notes_on_the_results": {"notes": ["Within 1.5 eV of the Fermi level the density of states, per eV and atom and averaged over about 0.1 eV, is highest (1.25) at +0.35 eV. Within 1.5 eV of the Fermi level it is lowest (0.45) at −0.10 eV.", "The remaining notes are on the crystal's structure and ground state.", "DFT often gives a metal weak moments that the real one lacks, so this one's may not be real."]}, "run_times": {"this_property": ["Our DFT code, r²SCAN single point with density of states (30 atoms, 112 k-points, 637-point k-mesh for the density of states, spin-polarised): 11 min on 16 vCPUs (Intel Xeon)."]}}